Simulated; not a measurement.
{"formula": "CaH2", "space_group": "P6_3/mmc", "property": "relaxed structure and formation energy", "method": {"name": "r²SCAN", "program": "dft", "known_error": "On compounds other than oxides and halides in our tests, it missed measured formation enthalpies by 0.06 eV per atom and volumes by 1.6% on average. Its competing phases and elements may have used any of our builds. Put on one zero, their energies agreed within 0.13 meV per atom in nine of ten, but about one magnetic run in fifty ended in another state."}, "notes": ["A learned potential took the relaxation's first steps, and DFT finished it. No distortion of lower symmetry was looked for, except any that an order of spins or orbitals brings, so the crystal may be unstable against one.", "The hull is built from a list of measured and predicted phases of these elements, in the same method. Most of those were relaxed by a learned potential and then loosely by DFT, which in a few left the potential's cell as it was.", "The formation energy leaves out zero-point energy, which matters with so much hydrogen.", "A label such as H1 counts that element's sites, in the structure's order.", "The formation energy is relative to fcc Ca and H₂ molecules.", "A real form can lie above another if it is made at high pressure or temperature. DFT can also misrank two forms, as r²SCAN puts rutile above anatase, and hcp Co above bcc.", "The gap in r²SCAN is typically 20 to 30% too narrow, by our tests."], "structure": {"cell": {"a": 3.798, "c": 5.334}, "sites": [["Ca", "2c", "1/3", "2/3", 0.25], ["H", "2a", 0, 0, 0], ["H", "2d", "1/3", "2/3", 0.75]], "relaxed_in": "r²SCAN", "before_relaxation": {"source": "a calculated one from the Materials Project", "space_group": "Cmcm", "cell": {"a": 3.78, "b": 6.657, "c": 5.346}, "sites": [["Ca", "4c", 0, 0.3378, 0.25], ["H", "4a", 0, 0, 0], ["H", "4c", 0, 0.6689, 0.25]]}}, "values": {"formation_energy_eV_per_atom": -0.612, "energy_above_hull_meV_per_atom": 61, "cohesive_energy_eV_per_atom": 2.86, "band_gap_eV": 1.11, "gap_is_direct": false, "least_direct_gap_eV": 2.82, "density_g_per_cm3": 2.1, "volume_Å3_per_atom": 11.11, "magnetic_order": "none", "dimensions_of_bonding": 3, "is_polar": false, "nearest_neighbours_Å": {"Ca–H": 2.19}, "neighbours": {"Ca": "11 H (3 at 2.19, 6 at 2.57 and 2 at 2.67 Å)", "H1": "6 Ca at 2.57 Å", "H2": "5 Ca (3 at 2.19 and 2 at 2.67 Å)"}, "shortest_distances_of_other_pairs_Å": {"Ca–Ca": 3.45}, "lowest_mixture_of_other_formulas": [{"formula": "CaH", "space_group": "P4/nmm", "share_of_atoms": 0.667, "formation_energy_eV_per_atom": -0.483, "structure_is_from": "Alexandria"}, {"formula": "H2", "share_of_atoms": 0.333}], "energy_above_that_mixture_meV_per_atom": -290}, "measured": ["Measured on CaH2 (Pnma): cohesive energy 2.75 eV per atom.", "Measured on CaH2 (distorted PbCl2 type, Pnma): density 1.9 g/cm³.", "Measured on CaH2 (orthorhombic, Pnma): formation enthalpy -188.7 kJ/mol (298 K).", "Measured on CaH2 (Pnma): formation enthalpy -186.2 kJ/mol (298 K).", "Measured on CaH2 (Pnma): volume 12.25 Å³/atom (150 K, diffraction).", "Measured on CaH2 (Pnma): volume 11.98 Å³/atom (diffraction)."], "notes_on_the_results": {"notes": ["The crystal's relaxation began in space group Cmcm with 6 atoms in the primitive cell, and ended within 0.03 Å of the higher symmetry of space group P6_3/mmc.", "Through its 11 H, Ca shares faces with 12 Ca, and corners with 8 Ca.", "The crystal lies 61 meV per atom above another structure of this formula, a measured one (COD 4103660) in space group Pnma. That structure has a formation energy of −0.673 eV per atom and 11.8 Å³ per atom, and is listed with 12 atoms in its primitive cell. On its own mesh of k-points, that structure's gap is 3.6 eV in r²SCAN.", "The relaxed crystal is itself among the listed phases, one from the Materials Project, and the Materials Project or the COD lists a sample in that entry's space group, which needn't be the relaxed crystal's.", "No moments survive from a start with parallel spins.", "The band gap is indirect, from Γ to H. The least direct gap lies at a point near k = (0, 0, 0.17). Here k is in the reciprocal axes of the conventional cell."]}, "run_times": {"relaxation_and_ground_state": ["r²SCAN single point (6 atoms, 144 k-points, spin-polarised): 5 s on 4 vCPUs (AMD EPYC).", "r²SCAN relaxation, 2 runs (6 atoms, 6 steps): 7 s (144 k-points) and 13 s (600 k-points) on 4 vCPUs (AMD EPYC).", "r²SCAN single point with band energies, 2 runs (6 atoms, 144 k-points): 5 s (bands at 18 k-points) and 6 s (bands at 141 k-points) on 4 vCPUs (AMD EPYC).", "Together these used 2.4 vCPU-minutes."]}}